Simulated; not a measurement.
{"formula": "YZr5", "space_group": "Amm2", "property": "Bader charges", "method": {"name": "r²SCAN, with Bader's analysis of the density", "program": "our DFT code", "known_error": "In our tests on over 100 crystals, our DFT code's and VASP's mean charges of an element differed by 0.01 e in the median, and by about 0.3 e at most, in perchlorates, where our DFT code's match a calculation with all the electrons."}, "notes": ["Sites are numbered by element in the order of the structure's list, and are given only where an element's atoms differ by 0.05 e or more.", "A Bader charge is not an oxidation state: in a salt it's usually smaller, and in an alloy it also counts how the atoms share the space.", "Our own script averages the atoms' charges, and gives any maximum of the density on a bond between two like atoms of a non-metal or metalloid to those atoms.", "Electrons between the atoms, as in an electride, count as an atom's unless the density has a maximum there."], "caution": "The crystal's structure or ground state is in some doubt; see the notes after the results.", "values": {"mean_charges_e": {"Y": 1.0, "Zr": -0.2}, "charges_of_unlike_sites_e": {"Zr1": -0.38, "Zr2": 0.01, "Zr3": -0.02, "Zr4": -0.56, "Zr5": -0.04}, "mean_basin_volumes_Å3": {"Y": 19.1, "Zr": 25.8}}, "structure": {"cell": {"a": 5.208, "b": 3.293, "c": 17.276}, "sites": [["Y", "2a", 0, 0, 0], ["Zr", "2a", 0, 0, 0.3287], ["Zr", "2a", 0, 0, 0.6705], ["Zr", "2b", 0.5, 0, 0.223], ["Zr", "2b", 0.5, 0, 0.563], ["Zr", "2b", 0.5, 0, 0.8857]], "relaxed_in": "r²SCAN", "starting_structure": "a calculated one from the Alexandria database"}, "ground_state": {"method": "r²SCAN", "program": "our DFT code", "energy_above_hull_meV_per_atom": 59, "magnetic_order": "none"}, "notes_on_the_results": {"notes": ["The remaining notes are on the crystal's structure and ground state.", "Another structure of this formula, one from OQMD in space group P-62m, lies 11 meV per atom below the crystal."]}, "run_times": {"this_property": ["Our DFT code, r²SCAN single point with Bader charges (6 atoms, 630 k-points): 39 s on 4 vCPUs (AMD EPYC)."]}}